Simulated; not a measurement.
{"formula": "Ca2Ag6Sn", "space_group": "C2/m", "property": "orbital make-up of the electronic states", "method": {"name": "r²SCAN, with Löwdin's projections of the states", "program": "our DFT code", "known_error": "In our tests on 61 crystals, our DFT code and VASP agreed within 0.05 eV on a centre and 1 point on a share nine times in ten, but another choice of orbitals often changes a share by 10 to 60% of itself, and typically moves a centre by 0.1 eV, or by 0.3 for an early metal's d and 0.7 for a metal's p."}, "notes": ["Our DFT code projects the states on free atoms' orbitals, made orthogonal by Löwdin's method, and our own script averages over energy, so counts and shares are approximate.", "A shell's centre is the mean energy of the middle 80% of its filled states, over all its element's atoms, and its marks are the means around their 10% and 90% points. Its count includes its share of the bonds, so a formally empty shell has one too.", "Energies are from the Fermi level, and states are counted down to −12 eV, or −17 for Sn 5s and Sn 5p. A shell may have gaps between its marks, so its centre is a mean and needn't be a level. Weight in a distant band can pull a mark far out, and the centre too.", "Densities of states are of both spins, and are converged to about 5%, except beside narrow peaks and in dips. Those at the Fermi level are averaged over about 0.1 eV, so beside a steep edge they take in its tail.", "The empty d shell of Ca is projected on for the shares, and not for the counts.", "The d shell of Ca is wide enough to take in part of the neighbours' states, so its weight at the Fermi level can be too high.", "These states are calculated without spin–orbit coupling, which would split Sn 5p."], "caution": "Some of these results are doubtful; see the notes after them.", "structure": {"cell": {"a": 10.046, "b": 5.824, "c": 6.849, "beta": 103.12}, "sites": [["Ca", "4i", 0.3508, 0, 0.1367], ["Ag", "4i", 0.1223, 0, 0.6772], ["Ag", "8j", 0.1332, 0.2632, 0.3412], ["Sn", "2a", 0, 0, 0]], "relaxed_in": "r²SCAN", "starting_structure": "a calculated one from the Alexandria database"}, "values": {"filled_shells": {"Ag 4d": {"electrons_per_atom": 9.9, "centre_eV": -5.02, "lower_mark_eV": -6.1, "upper_mark_eV": -3.9}, "Sn 5s": {"electrons_per_atom": 1.6, "centre_eV": -7.7, "lower_mark_eV": -8.9, "upper_mark_eV": -2.3}, "Sn 5p": {"electrons_per_atom": 3.8, "centre_eV": -2.65, "lower_mark_eV": -5.8, "upper_mark_eV": -0.6}}, "states_at_the_fermi_level_per_eV_per_atom": 0.3, "mean_states_per_eV_per_atom_in_ranges_from_the_fermi_level": {"−1.5 to 0 eV": 0.33, "−0.3 to 0 eV": 0.33, "0 to 0.3 eV": 0.3, "0 to 1.5 eV": 0.39}, "shares_at_the_fermi_level_percent": {"Ca 3d": 26, "Sn 5p": 13, "Ag 4d": 7, "Sn 5s": 1, "the rest": 53}, "states_at_the_fermi_level_per_eV_per_atom_of_its_element": {"Ca 3d": 0.35, "Ag 4d": 0.031, "Sn 5s": 0.036, "Sn 5p": 0.35}}, "ground_state": {"method": "r²SCAN", "program": "our DFT code", "energy_above_hull_meV_per_atom": 53, "magnetic_order": "none"}, "notes_on_the_results": {"notes": ["Within 1.5 eV of the Fermi level the density of states, per eV and atom and averaged over about 0.1 eV, is highest (0.54) at +1.05 eV. Within 1.5 eV of the Fermi level it is lowest (0.25) at +0.60 eV.", "The rest of the states lies in shells that aren't named, such as most elements' outer s, or in no orbital, as between the atoms. At the Fermi level it is so large that the named shells are a poor description. Most metals' empty p shells aren't projected on, so their neighbours' counts and shares take in part of that weight."]}, "run_times": {"this_property": ["Our DFT code, r²SCAN single point with density of states, 2 runs (9 atoms, 294 k-points, 1,690-point k-mesh for the density of states): 33 to 41 s each on 16 vCPUs (AMD EPYC).", "Of these, the runs added for the analysis of the shells (methods run: r²SCAN) used 11 vCPU-minutes.", "Of these, the runs added for the analysis of the Fermi level (methods run: r²SCAN) used 8.8 vCPU-minutes.", "A calculation may also rest on runs that weren't added for it."]}}